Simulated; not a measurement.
{"formula": "MgHfF6", "space_group": "R-3", "property": "relaxed structure and formation energy", "method": {"name": "r²SCAN", "program": "dft", "known_error": "On oxides and halides in our tests, it missed measured formation enthalpies by 0.07 eV per atom and volumes by 1% on average. Its competing phases and elements may have used any of our builds. Put on one zero, their energies agreed within 0.13 meV per atom in nine of ten, but about one magnetic run in fifty ended in another state."}, "notes": ["A learned potential took the relaxation's first steps, and DFT finished it. No distortion of lower symmetry was looked for, except any that an order of spins or orbitals brings, so the crystal may be unstable against one.", "The values with spin–orbit coupling rest on a further run, with no atom moved. All the others leave it out.", "The hull is built from a list of measured and predicted phases of these elements, in the same method. Most of those were relaxed by a learned potential and then loosely by DFT, which in a few left the potential's cell as it was.", "In our tests the cohesive energies of 22 transition metals missed by 0.4 eV per atom on average, and a compound carries its elements' errors in proportion.", "The formation energy is relative to hcp Mg, hcp Hf and F₂ molecules.", "The gap of a halide in r²SCAN is typically 25 to 35% too narrow, by our tests."], "values": {"formation_energy_eV_per_atom": -3.996, "energy_above_hull_meV_per_atom": 0, "cohesive_energy_eV_per_atom": 5.66, "band_gap_eV": 8.52, "gap_is_direct": true, "least_direct_gap_eV": 8.52, "density_g_per_cm3": 4.37, "volume_Å3_per_atom": 15.04, "magnetic_order": "none", "formation_energy_with_spin_orbit_eV_per_atom": -3.994, "band_gap_with_spin_orbit_eV": 8.47, "least_direct_gap_with_spin_orbit_eV": 8.47, "dimensions_of_bonding": 3, "is_polar": false, "nearest_neighbours_Å": {"Mg–F": 1.98, "Hf–F": 2.0}, "neighbours": {"Mg": "6 F at 1.98 Å [MgF₆ octahedron]", "Hf": "6 F at 2.00 Å [HfF₆ octahedron]", "F": "1 Mg at 1.98 Å and 1 Hf at 2.00 Å"}, "shortest_distances_of_other_pairs_Å": {"Mg–Hf": 3.92}, "lowest_mixture_of_other_formulas": [{"formula": "HfF4", "space_group": "P4_2/m", "share_of_atoms": 0.625, "formation_energy_eV_per_atom": -4.076, "structure_is_by_analogy": true}, {"formula": "MgF2", "space_group": "P4_2/mnm", "share_of_atoms": 0.375, "formation_energy_eV_per_atom": -3.835, "structure_is_from": "the Materials Project"}], "energy_above_that_mixture_meV_per_atom": -10}, "structure": {"cell": {"a": 5.497, "c": 13.787}, "sites": [["Mg", "3a", 0, 0, 0], ["Hf", "3b", 0, 0, 0.5], ["F", "18f", 0.0021, 0.4387, 0.7496]], "relaxed_in": "r²SCAN", "before_relaxation": {"source": "a guess, made by putting other elements into another crystal's structure, and relaxing or resizing it with learned potentials", "space_group": "R-3", "cell": {"a": 5.462, "c": 13.77}, "sites": [["Mg", "3a", 0, 0, 0], ["Hf", "3b", 0, 0, 0.5], ["F", "18f", 0.0022, 0.4285, 0.7495]]}}, "notes_on_the_results": {"notes": ["Through its 6 F, Mg shares corners with 6 Hf. Through its 6 F, Hf shares corners with 6 Mg.", "The HfF₄ in the mixture lies 6 meV per atom below a measured form, which is in space group C2/c (COD 1539700).", "Another structure of this formula, one built by analogy with a form of MgZrF₆, in space group Fm-3m, lies 1 meV per atom above the crystal, which counts as a tie, and its volume is about 5% larger.", "The relaxed crystal is itself among the listed phases, one built by analogy with a form of MgTiF₆.", "No moments survive from a start with parallel spins.", "The band gap is direct, at Γ."]}, "run_times": {"relaxation_and_ground_state": ["The learned potential PET-MAD, first guess at the structure, which DFT may not use (8 atoms): 9 s on 4 vCPUs (Intel Xeon).", "r²SCAN single point, 3 runs (8 atoms): from 5 s (4×4×4 k-mesh) to 12 s (7×7×7 k-mesh) on 4 vCPUs (AMD EPYC), summing to 26 s.", "r²SCAN relaxation (8 atoms, 98 k-points, 7 steps): 8 s on 4 vCPUs (AMD EPYC).", "r²SCAN single point with band energies, 2 runs (8 atoms, 98 k-points): 7 s (bands at 3 k-points) and 13 s (bands at 88 k-points) on 4 vCPUs (AMD EPYC).", "r²SCAN+SOC single point with band energies (8 atoms, 4×4×4 k-mesh, bands at 9 k-points): 13 s on 4 vCPUs (AMD EPYC).", "Together these used 5.1 vCPU-minutes."]}}